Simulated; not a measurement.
{"series": "Al adatoms on faces of Cu", "what_changes": "the face", "about": "These values are gathered from the members' own records, and the series may have further members that aren't given here. A pair of members is compared in the methods that have both. The methods disagree on it if two put it in opposite orders, each by more than any stated margin, and it's otherwise too close to tell if one is within that margin. Signs are counted likewise. A percentage is null where the mean size is within the margin. Agreement between methods doesn't show that they're right.", "quantities": [{"quantity": "barrier for hopping, in the easiest direction, in eV", "methods_and_checks": ["Plane-wave PAW in the DFT code. Sites and paths were searched on a learned potential that was corrected to each member's first method, and were converged in every semilocal one, while any hybrid's values are single points. A barrier for hopping is the highest saddle on the lowest route that was found from the adatom's lowest site to a copy of it, less that site's energy. On flat faces, mostly of metals, r²SCAN+rVV10's barriers have a median error of 26% against 87 measurements, which misses our mark of 20%."], "members": [{"member": "Cu(100)", "r²SCAN+rVV10": 0.562, "PBEsol": 0.551, "RPBE": 0.481}, {"member": "Cu(110)", "r²SCAN+rVV10": 0.229, "PBEsol": 0.232, "RPBE": 0.214}, {"member": "Cu(111)", "r²SCAN+rVV10": 0.049, "PBEsol": 0.048, "RPBE": 0.044}], "agreement": {"margin": 0.02, "all methods": {"on_each_member's_sign": {"agree": 3, "disagree": 0}, "on_each_pair's_order": {"agree": 3, "disagree": 0}}, "PBEsol against r²SCAN+rVV10": {"on_each_member's_sign": {"agree": 3, "disagree": 0}, "on_each_pair's_order": {"agree": 3, "disagree": 0}, "mean_difference": -0.003, "mean_absolute_difference_as_percent_of_the_mean_size": 1.8, "mean_absolute_difference_in_changes_between_members_as_percent_of_their_mean_size": 2.7}, "RPBE against r²SCAN+rVV10": {"on_each_member's_sign": {"agree": 3, "disagree": 0}, "on_each_pair's_order": {"agree": 3, "disagree": 0}, "mean_difference": -0.0337, "mean_absolute_difference_as_percent_of_the_mean_size": 12.0, "mean_absolute_difference_in_changes_between_members_as_percent_of_their_mean_size": 14.8}}}, {"quantity": "barrier for exchange with a surface atom, in eV", "methods_and_checks": ["Plane-wave PAW in the DFT code. Sites and paths were searched on a learned potential that was corrected to each member's first method, and were converged in every semilocal one, while any hybrid's values are single points. In an exchange the adatom takes a surface atom's place, and that atom becomes the adatom. On flat faces, mostly of metals, r²SCAN+rVV10's barriers have a median error of 26% against 87 measurements, which misses our mark of 20%."], "members": [{"member": "Cu(100)", "r²SCAN+rVV10": 0.797, "PBEsol": 0.772, "RPBE": 0.579}, {"member": "Cu(110)", "r²SCAN+rVV10": 0.236, "PBEsol": 0.233, "RPBE": 0.179}], "agreement": {"margin": 0.02, "all methods": {"on_each_member's_sign": {"agree": 2, "disagree": 0}, "on_each_pair's_order": {"agree": 1, "disagree": 0}}, "PBEsol against r²SCAN+rVV10": {"on_each_member's_sign": {"agree": 2, "disagree": 0}, "on_each_pair's_order": {"agree": 1, "disagree": 0}, "mean_difference": -0.014, "mean_absolute_difference_as_percent_of_the_mean_size": 2.7, "mean_absolute_difference_in_changes_between_members_as_percent_of_their_mean_size": 3.9}, "RPBE against r²SCAN+rVV10": {"on_each_member's_sign": {"agree": 2, "disagree": 0}, "on_each_pair's_order": {"agree": 1, "disagree": 0}, "mean_difference": -0.138, "mean_absolute_difference_as_percent_of_the_mean_size": 26.6, "mean_absolute_difference_in_changes_between_members_as_percent_of_their_mean_size": 28.7}}}, {"quantity": "adsorption energy, in eV", "methods_and_checks": ["Plane-wave PAW in the DFT code. Sites and paths were searched on a learned potential that was corrected to each member's first method, and were converged in every semilocal one, while any hybrid's values are single points. An adsorption energy is from the clean slab and the free atom, and is negative where the atom binds. Against 26 measured adsorption energies of metal atoms, nearly all on metals, r²SCAN+rVV10's median error is 26% (0.53 eV; always guessing the measured median gives 15%), and it binds too strongly in 21. That misses our mark of 10%."], "members": [{"member": "Cu(100)", "r²SCAN+rVV10": -3.787, "PBEsol": -3.845, "RPBE": -3.038}, {"member": "Cu(110)", "r²SCAN+rVV10": -4.079, "PBEsol": -4.15, "RPBE": -3.318}, {"member": "Cu(111)", "r²SCAN+rVV10": -3.33, "PBEsol": -3.386, "RPBE": -2.638}], "agreement": {"margin": 0.02, "all methods": {"on_each_member's_sign": {"agree": 3, "disagree": 0}, "on_each_pair's_order": {"agree": 3, "disagree": 0}}, "PBEsol against r²SCAN+rVV10": {"on_each_member's_sign": {"agree": 3, "disagree": 0}, "on_each_pair's_order": {"agree": 3, "disagree": 0}, "mean_difference": -0.0617, "mean_absolute_difference_as_percent_of_the_mean_size": 1.7, "mean_absolute_difference_in_changes_between_members_as_percent_of_their_mean_size": 2.0}, "RPBE against r²SCAN+rVV10": {"on_each_member's_sign": {"agree": 3, "disagree": 0}, "on_each_pair's_order": {"agree": 3, "disagree": 0}, "mean_difference": 0.734, "mean_absolute_difference_as_percent_of_the_mean_size": 19.7, "mean_absolute_difference_in_changes_between_members_as_percent_of_their_mean_size": 9.2}}}]}